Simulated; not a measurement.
{"formula": "Ti2Fe3As2", "space_group": "R3m", "property": "large polarons", "method": {"name": "r²SCAN, by Fröhlich's model and Feynman's solution of it, from the band masses, the Born charges and the vibrations at Γ", "program": "dft", "known_error": "In our tests on six simple semiconductors and halides, the electrons' coupling lay within 20% of the value that follows from measurements in five (listed by Devreese, arXiv:cond-mat/0004497) and was half of it in CuCl (whose measured phonon we took from memory), and holes, edges of d or f bands and compounds of Pb, Bi or Po weren't tested."}, "notes": ["Spin–orbit coupling is left out. Where an edge is made of the levels of As, other than s levels, it can change that carrier's mass severalfold, and the other values change with the mass.", "Masses are in electron masses, at the polar phonons' energy from each band edge, and α is the Fröhlich coupling. The model leaves out short-range forces, which can trap a carrier whatever its α.", "Here k is in the reciprocal vectors of the cell that is given.", "The remaining notes are on the crystal's structure and ground state.", "r²SCAN puts the magnetic metals Cr, Fe and Co too low in energy beside many of their compounds, so one that has been made can seem unstable, most of all where that element is among its competing phases."], "caution": "Some of these results are doubtful; see the notes after them.", "structure": {"cell": {"a": 4, "c": 19.48}, "sites": [["Ti", "3a", 0, 0, 0], ["Ti", "3a", 0, 0, 0.4894], ["Fe", "3a", 0, 0, 0.1237], ["Fe", "3a", 0, 0, 0.617], ["Fe", "3a", 0, 0, 0.8718], ["As", "3a", 0, 0, 0.2503], ["As", "3a", 0, 0, 0.7419]], "relaxed_in": "r²SCAN", "starting_structure": "a calculated one from the Open Quantum Materials Database"}, "values": {"electron_frohlich_coupling": null, "electron_polaron_binding_meV": null, "electron_polaron_mass_m_e": null, "hole_frohlich_coupling": 0.299, "hole_polaron_binding_meV": 14, "hole_polaron_mass_m_e": 0.89, "mean_longitudinal_polar_phonon_meV": 46}, "ground_state": {"method": "r²SCAN", "program": "dft", "energy_above_hull_meV_per_atom": 227, "magnetic_order": "none"}, "notes_on_the_results": {"notes": ["ε∞ is 27.29 and ε₀ is 55.7, and 1/ε∞ − 1/ε₀, as a mean over directions, is 0.0187. The longitudinal polar modes that screen most lie at about 48 meV.", "Electrons, at a point near k = (0.21, 0.4, 1): the conductivity mass is 6.8, and α uses ⟨√m⟩² = 6.0. Summed over the polar modes, α is 0.79, and with a mean phonon of 46 meV the length √(ħ/2mω) is 3.7 Å. The polaron is bound by 36.5 meV, and its mass is 8.1. With the band's anisotropy, the coupling adds to the polaron's mass, to first order, as α = 1.02 would in a round band. By direction and band, the masses run from about 1.9 to 23 or more, so one mass stands for them only roughly. So heavy a carrier, with so short a length, may really be a small polaron, which this model doesn't describe. Many carriers would lie further from the edge than the band was followed, so the conductivity mass and the polaron's mass are rough. None of these numbers for the electrons counts as a value, since in r²SCAN another valley at a point near k = (0.34, 0, 0.36), or a flat stretch of the band, lies within 0.05 eV of their edge, and the model leaves that out.", "Holes, at Γ: the conductivity mass is 0.84, and α uses ⟨√m⟩² = 0.86, over 3 bands. Summed over the polar modes, α is 0.30, and with a mean phonon of 46 meV the length √(ħ/2mω) is 9.8 Å. The polaron is bound by 13.7 meV, and its mass is 0.89. By direction and band, the masses run from about 0.29 to 3.2 or more, so one mass stands for them only roughly.", "Each band within 0.12 eV of an edge is calculated out to 0.4 Å⁻¹ from it, and interpolated smoothly between the calculated directions. The conductivity mass is from the carriers' mean squared speed in those bands, by Boltzmann's weights. Their kT is set to two fifths of the phonons' energy, so that a parabolic band's current would be carried at that energy.", "For the coupling and the range of masses, a band is taken as a parabola in each direction, which understates α and the polaron's mass where it flattens further out. Where it doesn't reach the phonons' energy, the parabola is fitted where it comes nearest to that, and is rough. In the coupling, a split-off band counts by its Boltzmann factor at 300 K, or is left out if it's over 0.04 eV away and flat in some direction. A polaron's mass is the conductivity mass times the factor that Feynman's whole solution gives for the ellipsoid that best fits its band.", "With so narrow a calculated gap, ε∞ and a light band's mass can be far off, and the polarons' values with them.", "The remaining notes are on the crystal's structure and ground state.", "At its size, the gap in r²SCAN is typically 20 to 40% too narrow, by our tests, and can be under half the real one."]}, "run_times": {"this_property": ["r²SCAN DFPT Γ-point phonons, permittivity and Born charges with their ground state (7 atoms, 256 k-points, further k-points of its own for the field's response): 27 s on 16 vCPUs (Intel Xeon).", "r²SCAN single point with band energies, 6 runs (7 atoms, 256 k-points): from 7 s (bands at 1 k-point) to 31 s (bands at 197 k-points) on 4 vCPUs (Intel Xeon), summing to 97 s.", "Together these used 14 vCPU-minutes."]}}